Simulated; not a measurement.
{"formula": "MnHfO4", "space_group": "P2/c", "property": "band gap", "method": {"name": "HSE06, without phonons or spin–orbit coupling, but for the values that name the coupling", "program": "dft", "known_error": "In our tests on 44 magnetic insulators of 3d metals, HSE06 missed the measured gap, mostly an edge of absorption, by 0.7 eV on average, and was usually too wide."}, "notes": ["Whether the gap is direct is judged in the zone of the magnetic cell, which is twice as large as the crystal's primitive cell and folds its bands.", "Excitations within a partly filled d shell can absorb light far below this gap.", "That is with the moments along c, and is only an estimate, since a magnet's band edges may be other states in the two methods.", "The remaining notes are on the crystal's structure and ground state.", "r²SCAN+U can choose the wrong magnetic order, or give one to a crystal that really has none."], "values": {"band_gap_eV": 3.17, "gap_type": "indirect", "least_direct_gap_eV": 3.4, "band_gap_with_spin_orbit_eV": 3.17, "sizes_of_the_largest_moments_within_atomic_spheres_μB": {"Mn": 2.56}}, "structure": {"cell": {"a": 4.744, "b": 5.22, "c": 5.016, "beta": 97.87}, "sites": [["Mn", "2e", 0, 0.1629, 0.25], ["Hf", "2f", 0.5, 0.7132, 0.25], ["O", "4g", 0.23, 0.0826, 0.9757], ["O", "4g", 0.259, 0.4033, 0.4015]], "relaxed_in": "r²SCAN+U (U = 1.7 eV on Mn)", "starting_structure": "a calculated one from the Alexandria database"}, "ground_state": {"method": "r²SCAN+U", "program": "dft", "energy_above_hull_meV_per_atom": 50, "band_gap_eV": 1.97, "band_gap_with_spin_orbit_eV": 1.97, "magnetic_order": "antiferromagnetic"}, "notes_on_the_results": {"notes": ["Spin–orbit coupling doesn't change the gap in r²SCAN+U on this structure, and so is taken not to change HSE06's."]}, "run_times": {"this_property": ["HSE06 single point with band energies (24 atoms, 36 k-points, bands at 5 k-points, spin-polarised): 1.8 min on 16 vCPUs (AMD EPYC)."]}}